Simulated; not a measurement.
{"formula": "TaN", "space_group": "P-62m", "property": "shifts of the vibrations at Γ with pressure", "method": {"name": "harmonic modes at Γ, from force constants by perturbation theory in r²SCAN, in cells with 2% less and more volume, with the shape and atoms relaxed", "program": "The DFT code, with our own scripts for the modes and their slopes", "known_error": "In our only test on a metal, Sb, the slope was nearly twice the measured one, while in 14 insulators without moments, half of 62 measured slopes, all under 10 cm⁻¹ per GPa, were met within 0.4."}, "notes": ["A Grüneisen parameter is −d ln ν/d ln V, and a slope is that times the frequency over the bulk modulus, both at zero pressure and 0 K.", "In our tests, two codes' Grüneisen parameters differed by up to 0.15 for lines above 170 cm⁻¹, and mostly by up to 0.4 for those from 90 to 150, and none under 90 was compared. For a line near 90 cm⁻¹ that pressure softens fast, they were −5.9 and −4.4.", "The k-points can move a metal's low modes far: in our tests a denser mesh raised one by half in one metal, and made a large imaginary one real in another.", "The values leave out spin–orbit coupling."], "caution": "Some of these results are doubtful; see the notes after them.", "structure": {"cell": {"a": 5.2, "c": 2.91}, "sites": [["Ta", "1a", 0, 0, 0], ["Ta", "2d", "1/3", "2/3", 0.5], ["N", "3f", 0.3925, 0, 0]], "relaxed_in": "r²SCAN", "starting_structure": "a measured one from the Crystallography Open Database"}, "values": {"highest_mode_slope_cm-1_per_GPa": 3.9, "highest_mode_gruneisen_parameter": 1.85, "least_gruneisen_parameter_of_modes_from_50_cm-1": 1.0, "modes": [{"frequency_cm-1": 150, "symmetry": "A2″", "allowed_in": "infrared", "gruneisen_parameter": 1.0, "slope_cm-1_per_GPa": 0.4, "kinetic_energy_and_motion": "Ta 100%"}, {"frequency_cm-1": 187, "symmetry": "A1″", "allowed_in": "neither Raman nor infrared", "gruneisen_parameter": 2.06, "slope_cm-1_per_GPa": 1.2, "kinetic_energy_and_motion": "Ta 100%"}, {"frequency_cm-1": 191, "symmetry": "E′", "allowed_in": "Raman and infrared", "gruneisen_parameter": 1.27, "slope_cm-1_per_GPa": 0.7, "kinetic_energy_and_motion": "Ta 98%"}, {"frequency_cm-1": 230, "symmetry": "E′", "allowed_in": "Raman and infrared", "gruneisen_parameter": 1.63, "slope_cm-1_per_GPa": 1.1, "kinetic_energy_and_motion": "Ta 100%"}, {"frequency_cm-1": 574, "symmetry": "E″", "allowed_in": "Raman", "gruneisen_parameter": 1.84, "slope_cm-1_per_GPa": 3.2, "kinetic_energy_and_motion": "N 100%; stretches Ta–N"}, {"frequency_cm-1": 590, "symmetry": "A2″", "allowed_in": "infrared", "gruneisen_parameter": 1.87, "slope_cm-1_per_GPa": 3.4, "kinetic_energy_and_motion": "N 92%; stretches Ta–N"}, {"frequency_cm-1": 592, "symmetry": "E′", "allowed_in": "Raman and infrared", "gruneisen_parameter": 1.99, "slope_cm-1_per_GPa": 3.6, "kinetic_energy_and_motion": "N 95%; stretches Ta–N"}, {"frequency_cm-1": 623, "symmetry": "A1′", "allowed_in": "Raman", "gruneisen_parameter": 1.04, "slope_cm-1_per_GPa": 2.0, "kinetic_energy_and_motion": "N 100%"}, {"frequency_cm-1": 658, "symmetry": "E′", "allowed_in": "Raman and infrared", "gruneisen_parameter": 1.25, "slope_cm-1_per_GPa": 2.5, "kinetic_energy_and_motion": "N 96%; stretches Ta–N"}, {"frequency_cm-1": 696, "symmetry": "A2′", "allowed_in": "neither Raman nor infrared", "gruneisen_parameter": 1.85, "slope_cm-1_per_GPa": 3.9, "kinetic_energy_and_motion": "N 100%; stretches Ta–N"}], "bulk_modulus_GPa": 326, "percent_change_of_axes_for_1_percent_of_volume": {"a": 0.35, "c": 0.3}}, "measured": ["Measured: bulk modulus 288 GPa (powder, synchrotron X-ray diffraction in a diamond anvil cell)."], "ground_state": {"method": "r²SCAN", "program": "dft", "energy_above_hull_meV_per_atom": 0, "magnetic_order": "none"}, "notes_on_the_results": {"notes": ["If it's really a metal, free electrons largely hide the infrared lines.", "A separate calculation of its harmonic spectrum, by frozen waves, found no imaginary mode at its own wavevectors."]}, "run_times": {"this_property": ["r²SCAN relaxation in a fixed cell, 5 runs (6 atoms, 1,700 k-points): from 6 s (3 steps) to 13 s (2 steps) on 16 vCPUs (AMD EPYC), summing to 45 s.", "r²SCAN DFPT Γ-point phonons with their ground state, 3 runs (6 atoms, 1,700 k-points): 4.5 to 5.4 min each on 16 vCPUs, summing to 15 min.", "Together these used 4.1 vCPU-hours."]}}